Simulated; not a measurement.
{"material": "amorphous Ta₀.₇Ca₀.₃O₁.₄₉N₀.₃₇ on GaN", "family": "amorphous insulators on GaN and silicon carbide", "design": {"channel": "GaN", "host": "Ta", "guest": "Ca", "share": 0.3, "nitrogen": 0.2}, "what": "one periodic stack of amorphous Ta₀.₇Ca₀.₃O₁.₄₉N₀.₃₇ and GaN(0001), with two interfaces", "formula": "Ca11Ga120Ta26H18N136O61", "method": "Quenched from the melt with the learned potential PET-MAD, and partly relaxed in r²SCAN with the channel's inner planes held. The barriers use this stack's line-up, HSE06 edges for the channel, and dielectric-dependent PBE0 edges for the vibrating glass. The channel is two mirrored halves, whose backs are capped with hydrogen and face each other across a gap.", "check_against_measurements": {"summary": "Barriers for holes were compared with 18 photoemission values from three groups, mostly of simple oxides on GaN. A change of insulator within one group's values was 0.63 eV off, against 1.03 eV for predicting no change, but among the metal oxides alone it was hardly better than predicting no change. Barriers for electrons failed the same check (1.6 eV off, no better than no change), and oxynitrides, the interface's own dipole and the other properties are unchecked.", "properties": {"barrier for holes": {"bar": "missed, with an error in a change of 0.63 eV, where 0.5 was allowed and predicting no change gives 1.03", "least_change_taken_as_resolved": "0.65 eV"}}, "failed": {"barrier for electrons": "an error in a change of 1.63 eV, against a bar of 0.50 and 1.60 for predicting no change"}}, "known_limit": "Against 12 measured cases on GaN and SiC, ten of this method's conduction edges were within about 0.8 eV, as often high as low. MgO's was about 3 eV too low, and that of an oxide of Al and Ti 1.5 eV too high. So a change in the barrier for electrons between insulators was no better than predicting none.", "caveats": ["By our own rule, a cell is partly crystallised if its cations' strongest Bragg peak is over half a perfect crystal's. Glassy ones have 0.15 to 0.4 of it, and some lie between.", "The hybrid's gaps of these glasses can miss those of real films by about 2 eV either way. Silica's is 9.9 eV against a measured 8.9 (Afanas'ev and Stesmans, 2000), and MgO's barriers on GaN are 2.3 eV for holes and 0.1 for electrons, against a measured 1.2 and 2.8 (Supardan and colleagues, 2019)."], "against_photoemission": "This very pair wasn't compared. In the check's Ta₂O₅ on GaN, the insulator's conduction edge over the channel's valence edge is 0.78 eV above one group's measured value, and the barrier for holes is 0.44 eV above one group's measured value. Nitrogen moves the valence edge, and this design may miss by another amount.", "quench_ps": 13.8, "partly_crystallised": false, "strongest_bragg_peak_of_the_cations": 0.399, "barriers_ev": {"electrons": 1.091, "holes": 0.36}, "r2scan_gap_at_one_k_point_ev": 2.018, "largest_force_left_ev_angstrom": 0.135, "structure_from_learned_potential": {"lattice_angstrom": [[9.567, 5.524, 0.0], [-9.567, 5.524, 0.0], [0.0, 0.0, 47.032]], "sites_fractional": [["Ga", 0.0049, 0.4927, 0.5978], ["Ga", 0.1646, 0.8278, 0.5973], ["Ga", 0.9981, 0.9961, 0.5962], ["Ga", 0.1699, 0.3307, 0.5948], ["Ga", 0.3373, 0.666, 0.5964], ["Ga", 0.3341, 0.1629, 0.5894], ["Ga", 0.505, 0.5015, 0.5974], ["Ga", 0.6697, 0.8326, 0.5967], ["Ga", 0.503, 0.9964, 0.5977], ["Ga", 0.6688, 0.3263, 0.5978], ["Ga", 0.8356, 0.6674, 0.5972], ["Ga", 0.8354, 0.1645, 0.5974], ["N", 0.1674, 0.6628, 0.5838], ["N", 0.334, 0.995, 0.5835], ["N", 0.1676, 0.1626, 0.5821], ["N", 0.3377, 0.4984, 0.5832], ["N", 0.5026, 0.8321, 0.5823], ["N", 0.5028, 0.3318, 0.5839], ["N", 0.6698, 0.6651, 0.5825], ["N", 0.8342, 0.9993, 0.5822], ["N", 0.6677, 0.1629, 0.5826], ["N", 0.8363, 0.4976, 0.5851], ["N", 0.001, 0.8302, 0.5823], ["N", 0.0022, 0.329, 0.5822], ["Ga", 0.1665, 0.6657, 0.5419], ["Ga", 0.3336, 0.9971, 0.5409], ["Ga", 0.1649, 0.1658, 0.5402], ["Ga", 0.3345, 0.5005, 0.5415], ["Ga", 0.5009, 0.8334, 0.5414], ["Ga", 0.5026, 0.3354, 0.541], ["Ga", 0.6677, 0.6673, 0.5414], ["Ga", 0.8328, 0.0, 0.5414], ["Ga", 0.6671, 0.1659, 0.5416], ["Ga", 0.8343, 0.5001, 0.5424], ["Ga", 0.9997, 0.8326, 0.5413], ["Ga", 0.9992, 0.3325, 0.5412], ["N", 0.0, 0.5, 0.5277], ["N", 0.1667, 0.8333, 0.5277], ["N", 0.0, 0.0, 0.5277], ["N", 0.1667, 0.3333, 0.5277], ["N", 0.3333, 0.6667, 0.5277], ["N", 0.3333, 0.1667, 0.5277], ["N", 0.5, 0.5, 0.5277], ["N", 0.6667, 0.8333, 0.5277], ["N", 0.5, 0.0, 0.5277], ["N", 0.6667, 0.3333, 0.5277], ["N", 0.8333, 0.6667, 0.5277], ["N", 0.8333, 0.1667, 0.5277], ["Ga", 0.0, 0.5, 0.4861], ["Ga", 0.1667, 0.8333, 0.4861], ["Ga", 0.0, 0.0, 0.4861], ["Ga", 0.1667, 0.3333, 0.4861], ["Ga", 0.3333, 0.6667, 0.4861], ["Ga", 0.3333, 0.1667, 0.4861], ["Ga", 0.5, 0.5, 0.4861], ["Ga", 0.6667, 0.8333, 0.4861], ["Ga", 0.5, 0.0, 0.4861], ["Ga", 0.6667, 0.3333, 0.4861], ["Ga", 0.8333, 0.6667, 0.4861], ["Ga", 0.8333, 0.1667, 0.4861], ["N", 0.1667, 0.6667, 0.4725], ["N", 0.3333, 1.0, 0.4725], ["N", 0.1667, 0.1667, 0.4725], ["N", 0.3333, 0.5, 0.4725], ["N", 0.5, 0.8333, 0.4725], ["N", 0.5, 0.3333, 0.4725], ["N", 0.6667, 0.6667, 0.4725], ["N", 0.8333, 1.0, 0.4725], ["N", 0.6667, 0.1667, 0.4725], ["N", 0.8333, 0.5, 0.4725], ["N", 0.0, 0.8333, 0.4725], ["N", 1.0, 0.3333, 0.4725], ["Ga", 0.1667, 0.6667, 0.4309], ["Ga", 0.3333, 1.0, 0.4309], ["Ga", 0.1667, 0.1667, 0.4309], ["Ga", 0.3333, 0.5, 0.4309], ["Ga", 0.5, 0.8333, 0.4309], ["Ga", 0.5, 0.3333, 0.4309], ["Ga", 0.6667, 0.6667, 0.4309], ["Ga", 0.8333, 1.0, 0.4309], ["Ga", 0.6667, 0.1667, 0.4309], ["Ga", 0.8333, 0.5, 0.4309], ["Ga", 0.0, 0.8333, 0.4309], ["Ga", 1.0, 0.3333, 0.4309], ["N", 0.0, 0.5, 0.4173], ["N", 0.1667, 0.8333, 0.4173], ["N", 0.0, 0.0, 0.4173], ["N", 0.1667, 0.3333, 0.4173], ["N", 0.3333, 0.6667, 0.4173], ["N", 0.3333, 0.1667, 0.4173], ["N", 0.5, 0.5, 0.4173], ["N", 0.6667, 0.8333, 0.4173], ["N", 0.5, 0.0, 0.4173], ["N", 0.6667, 0.3333, 0.4173], ["N", 0.8333, 0.6667, 0.4173], ["N", 0.8333, 0.1667, 0.4173], ["Ga", 0.0, 0.5, 0.3757], ["Ga", 0.1667, 0.8333, 0.3757], ["Ga", 0.0, 0.0, 0.3757], ["Ga", 0.1667, 0.3333, 0.3757], ["Ga", 0.3333, 0.6667, 0.3757], ["Ga", 0.3333, 0.1667, 0.3757], ["Ga", 0.5, 0.5, 0.3757], ["Ga", 0.6667, 0.8333, 0.3757], ["Ga", 0.5, 0.0, 0.3757], ["Ga", 0.6667, 0.3333, 0.3757], ["Ga", 0.8333, 0.6667, 0.3757], ["Ga", 0.8333, 0.1667, 0.3757], ["N", 0.1667, 0.6667, 0.3621], ["N", 0.3333, 1.0, 0.3621], ["N", 0.1667, 0.1667, 0.3621], ["N", 0.3333, 0.5, 0.3621], ["N", 0.5, 0.8333, 0.3621], ["N", 0.5, 0.3333, 0.3621], ["N", 0.6667, 0.6667, 0.3621], ["N", 0.8333, 1.0, 0.3621], ["N", 0.6667, 0.1667, 0.3621], ["N", 0.8333, 0.5, 0.3621], ["N", 0.0, 0.8333, 0.3621], ["N", 1.0, 0.3333, 0.3621], ["H", 0.3333, 1.0, 0.3404], ["H", 0.1667, 0.1667, 0.3404], ["H", 0.3333, 0.5, 0.3404], ["H", 0.5, 0.8333, 0.3404], ["H", 0.6667, 0.6667, 0.3404], ["H", 0.6667, 0.1667, 0.3404], ["H", 0.8333, 0.5, 0.3404], ["H", 0.0, 0.8333, 0.3404], ["H", 1.0, 0.3333, 0.3404], ["Ga", 0.0001, 0.5001, 0.9984], ["Ga", 0.1583, 0.8295, 0.0001], ["Ga", 0.998, 0.9994, 0.9995], ["Ga", 0.1684, 0.3382, 0.0044], ["Ga", 0.3361, 0.6696, 0.0001], ["Ga", 0.3261, 0.1653, 0.0012], ["Ga", 0.4959, 0.5001, 0.0018], ["Ga", 0.6663, 0.841, 0.9984], ["Ga", 0.4995, 0.0057, 0.0007], ["Ga", 0.6654, 0.3381, 0.9992], ["Ga", 0.8294, 0.6704, 0.9989], ["Ga", 0.837, 0.1701, 0.0013], ["N", 0.167, 0.6656, 0.0128], ["N", 0.3271, 0.9973, 0.0134], ["N", 0.1629, 0.1673, 0.0143], ["N", 0.3352, 0.5057, 0.0156], ["N", 0.4998, 0.8389, 0.0132], ["N", 0.4966, 0.3323, 0.0139], ["N", 0.6632, 0.6715, 0.0128], ["N", 0.8318, 0.0022, 0.0142], ["N", 0.6693, 0.1728, 0.0129], ["N", 0.8334, 0.5024, 0.0127], ["N", 0.9952, 0.8327, 0.0142], ["N", 0.9992, 0.3373, 0.0148], ["Ga", 0.1666, 0.6661, 0.0547], ["Ga", 0.3321, 0.9989, 0.0551], ["Ga", 0.1657, 0.1656, 0.0557], ["Ga", 0.3344, 0.5016, 0.0563], ["Ga", 0.5007, 0.834, 0.0549], ["Ga", 0.4999, 0.3331, 0.0554], ["Ga", 0.6671, 0.6683, 0.0547], ["Ga", 0.8331, 0.9999, 0.0551], ["Ga", 0.6674, 0.1679, 0.055], ["Ga", 0.8337, 0.5005, 0.0545], ["Ga", 0.9991, 0.8331, 0.0551], ["Ga", 0.9992, 0.3342, 0.0558], ["N", 0.0, 0.5, 0.0688], ["N", 0.1667, 0.8333, 0.0688], ["N", 0.0, 0.0, 0.0688], ["N", 0.1667, 0.3333, 0.0688], ["N", 0.3333, 0.6667, 0.0688], ["N", 0.3333, 0.1667, 0.0688], ["N", 0.5, 0.5, 0.0688], ["N", 0.6667, 0.8333, 0.0688], ["N", 0.5, 0.0, 0.0688], ["N", 0.6667, 0.3333, 0.0688], ["N", 0.8333, 0.6667, 0.0688], ["N", 0.8333, 0.1667, 0.0688], ["Ga", 0.0, 0.5, 0.1104], ["Ga", 0.1667, 0.8333, 0.1104], ["Ga", 0.0, 0.0, 0.1104], ["Ga", 0.1667, 0.3333, 0.1104], ["Ga", 0.3333, 0.6667, 0.1104], ["Ga", 0.3333, 0.1667, 0.1104], ["Ga", 0.5, 0.5, 0.1104], ["Ga", 0.6667, 0.8333, 0.1104], ["Ga", 0.5, 0.0, 0.1104], ["Ga", 0.6667, 0.3333, 0.1104], ["Ga", 0.8333, 0.6667, 0.1104], ["Ga", 0.8333, 0.1667, 0.1104], ["N", 0.1667, 0.6667, 0.1241], ["N", 0.3333, 1.0, 0.1241], ["N", 0.1667, 0.1667, 0.1241], ["N", 0.3333, 0.5, 0.1241], ["N", 0.5, 0.8333, 0.1241], ["N", 0.5, 0.3333, 0.1241], ["N", 0.6667, 0.6667, 0.1241], ["N", 0.8333, 1.0, 0.1241], ["N", 0.6667, 0.1667, 0.1241], ["N", 0.8333, 0.5, 0.1241], ["N", 0.0, 0.8333, 0.1241], ["N", 1.0, 0.3333, 0.1241], ["Ga", 0.1667, 0.6667, 0.1657], ["Ga", 0.3333, 1.0, 0.1657], ["Ga", 0.1667, 0.1667, 0.1657], ["Ga", 0.3333, 0.5, 0.1657], ["Ga", 0.5, 0.8333, 0.1657], ["Ga", 0.5, 0.3333, 0.1657], ["Ga", 0.6667, 0.6667, 0.1657], ["Ga", 0.8333, 1.0, 0.1657], ["Ga", 0.6667, 0.1667, 0.1657], ["Ga", 0.8333, 0.5, 0.1657], ["Ga", 0.0, 0.8333, 0.1657], ["Ga", 1.0, 0.3333, 0.1657], ["N", 0.0, 0.5, 0.1793], ["N", 0.1667, 0.8333, 0.1793], ["N", 0.0, 0.0, 0.1793], ["N", 0.1667, 0.3333, 0.1793], ["N", 0.3333, 0.6667, 0.1793], ["N", 0.3333, 0.1667, 0.1793], ["N", 0.5, 0.5, 0.1793], ["N", 0.6667, 0.8333, 0.1793], ["N", 0.5, 0.0, 0.1793], ["N", 0.6667, 0.3333, 0.1793], ["N", 0.8333, 0.6667, 0.1793], ["N", 0.8333, 0.1667, 0.1793], ["Ga", 0.0, 0.5, 0.2209], ["Ga", 0.1667, 0.8333, 0.2209], ["Ga", 0.0, 0.0, 0.2209], ["Ga", 0.1667, 0.3333, 0.2209], ["Ga", 0.3333, 0.6667, 0.2209], ["Ga", 0.3333, 0.1667, 0.2209], ["Ga", 0.5, 0.5, 0.2209], ["Ga", 0.6667, 0.8333, 0.2209], ["Ga", 0.5, 0.0, 0.2209], ["Ga", 0.6667, 0.3333, 0.2209], ["Ga", 0.8333, 0.6667, 0.2209], ["Ga", 0.8333, 0.1667, 0.2209], ["N", 0.1667, 0.6667, 0.2345], ["N", 0.3333, 1.0, 0.2345], ["N", 0.1667, 0.1667, 0.2345], ["N", 0.3333, 0.5, 0.2345], ["N", 0.5, 0.8333, 0.2345], ["N", 0.5, 0.3333, 0.2345], ["N", 0.6667, 0.6667, 0.2345], ["N", 0.8333, 1.0, 0.2345], ["N", 0.6667, 0.1667, 0.2345], ["N", 0.8333, 0.5, 0.2345], ["N", 0.0, 0.8333, 0.2345], ["N", 1.0, 0.3333, 0.2345], ["H", 0.3333, 1.0, 0.2562], ["H", 0.1667, 0.1667, 0.2562], ["H", 0.3333, 0.5, 0.2562], ["H", 0.5, 0.8333, 0.2562], ["H", 0.6667, 0.6667, 0.2562], ["H", 0.6667, 0.1667, 0.2562], ["H", 0.8333, 0.5, 0.2562], ["H", 0.0, 0.8333, 0.2562], ["H", 1.0, 0.3333, 0.2562], ["O", 0.9795, 0.1771, 0.9142], ["Ta", 0.4589, 0.1665, 0.9408], ["O", 0.1863, 0.382, 0.966], ["O", 0.6747, 0.3015, 0.6364], ["Ta", 0.6488, 0.5078, 0.9351], ["O", 0.3091, 0.1476, 0.9615], ["O", 0.4756, 0.4884, 0.9623], ["Ta", 0.852, 0.6244, 0.7175], ["O", 0.9893, 0.6819, 0.6899], ["O", 0.3316, 0.3674, 0.7314], ["O", 0.6344, 0.269, 0.7955], ["O", 0.9931, 0.1621, 0.6828], ["Ca", 0.5884, 0.8456, 0.7221], ["O", 0.0048, 0.4056, 0.901], ["Ta", 0.7236, 0.794, 0.8024], ["N", 0.5518, 0.6821, 0.8225], ["O", 0.7693, 0.3021, 0.8678], ["Ta", 0.6906, 0.4623, 0.797], ["O", 0.6733, 0.8862, 0.9595], ["O", 0.6532, 0.0501, 0.8054], ["O", 0.2323, 0.4032, 0.9161], ["O", 0.8838, 0.1892, 0.9614], ["Ta", 0.4328, 0.4806, 0.8236], ["Ta", 0.8463, 0.0005, 0.9391], ["O", 0.274, 0.4677, 0.8103], ["N", 0.4875, 0.4112, 0.7889], ["Ta", 0.0407, 0.3432, 0.9409], ["Ca", 0.0371, 0.0098, 0.7263], ["O", 0.7034, 0.5568, 0.6914], ["O", 0.5412, 0.6899, 0.6843], ["O", 0.852, 0.027, 0.7388], ["Ta", 0.9701, 0.6372, 0.9397], ["O", 0.1442, 0.83, 0.6359], ["O", 0.5568, 0.6063, 0.916], ["O", 0.6816, 0.4872, 0.8346], ["N", 0.1151, 0.6539, 0.7706], ["Ta", 0.9676, 0.4645, 0.766], ["O", 0.3734, 0.6788, 0.9606], ["O", 0.1714, 0.1619, 0.7656], ["O", 0.0106, 0.459, 0.6369], ["O", 0.3792, 0.6516, 0.7393], ["Ca", 0.2535, 0.2344, 0.8923], ["O", 0.4051, 0.0492, 0.9105], ["O", 0.8421, 0.8199, 0.8405], ["O", 0.6364, 0.8406, 0.7723], ["N", 0.1844, 0.4651, 0.6858], ["O", 0.1754, 0.3209, 0.6337], ["Ta", 0.2541, 0.4816, 0.7229], ["Ca", 0.3798, 0.6863, 0.7867], ["O", 0.8396, 0.6752, 0.6378], ["Ta", 0.6571, 0.2412, 0.7222], ["N", 0.0729, 0.7002, 0.9042], ["Ca", 0.5745, 0.316, 0.8698], ["Ta", 0.3859, 0.5546, 0.9345], ["O", 0.2043, 0.933, 0.742], ["O", 0.1263, 0.617, 0.8513], ["O", 0.1357, 0.9813, 0.686], ["Ta", 0.6621, 0.1428, 0.66], ["Ta", 0.7792, 0.0686, 0.769], ["O", 0.7835, 0.5166, 0.9108], ["Ta", 0.0192, 0.8611, 0.6582], ["Ca", 0.8488, 0.4905, 0.6589], ["N", 0.6494, 0.0979, 0.7441], ["Ta", 0.1937, 0.8486, 0.7763], ["N", 0.9957, 0.4854, 0.956], ["Ca", 0.3129, 0.958, 0.6994], ["Ca", 0.8207, 0.2595, 0.8238], ["O", 0.0912, 0.4219, 0.7443], ["Ta", 0.8366, 0.2059, 0.8886], ["Ta", 0.4912, 0.822, 0.659], ["O", 0.8684, 0.9947, 0.7991], ["O", 0.5035, 0.0432, 0.9623], ["O", 0.3932, 0.3645, 0.8561], ["N", 0.8412, 0.1629, 0.638], ["N", 0.9886, 0.986, 0.6355], ["O", 0.479, 0.1097, 0.843], ["O", 0.104, 0.7777, 0.9627], ["N", 0.802, 0.6363, 0.9592], ["N", 0.8585, 0.1091, 0.8577], ["Ta", 0.4961, 0.0783, 0.8064], ["O", 0.3341, 0.6708, 0.9051], ["O", 0.6286, 0.3398, 0.9595], ["Ta", 0.1469, 0.598, 0.889], ["O", 0.0833, 0.8625, 0.8047], ["O", 0.8848, 0.7763, 0.737], ["N", 0.6733, 0.825, 0.637], ["O", 0.3532, 0.1118, 0.7882], ["Ta", 0.6625, 0.668, 0.6595], ["Ta", 0.0591, 0.3366, 0.6593], ["N", 0.8163, 0.4558, 0.7429], ["N", 0.9736, 0.9892, 0.9606], ["O", 0.5437, 0.5202, 0.6358], ["O", 0.8439, 0.8403, 0.6803], ["O", 0.8412, 0.8991, 0.9038], ["N", 0.5121, 0.9926, 0.6377], ["O", 0.4888, 0.3242, 0.9148], ["O", 0.8862, 0.4843, 0.8032], ["O", 0.7713, 0.6633, 0.7884], ["O", 0.3986, 0.8218, 0.6917], ["Ca", 0.4815, 0.8959, 0.9263], ["O", 0.901, 0.2654, 0.7798], ["Ta", 0.9026, 0.9667, 0.8668], ["Ta", 0.366, 0.2635, 0.7615], ["Ta", 0.8465, 0.0119, 0.6612], ["O", 0.7928, 0.3045, 0.6904], ["O", 0.358, 0.6863, 0.6347], ["O", 0.5322, 0.142, 0.6911], ["O", 0.367, 0.8823, 0.7937], ["Ca", 0.1038, 0.0739, 0.809], ["N", 0.679, 0.9931, 0.6806], ["Ca", 0.9667, 0.6775, 0.8351], ["O", 0.7004, 0.074, 0.9118], ["O", 0.4996, 0.2527, 0.7381], ["O", 0.0938, 0.0619, 0.8624]]}, "structure_after_r2scan": {"lattice_angstrom": [[9.567, 5.524, 0.0], [-9.567, 5.524, 0.0], [0.0, 0.0, 47.032]], "sites_fractional": [["Ga", 0.0039, 0.4922, 0.5979], ["Ga", 0.1635, 0.8277, 0.5971], ["Ga", 0.9966, 0.9953, 0.5962], ["Ga", 0.1692, 0.3309, 0.5952], ["Ga", 0.3362, 0.6654, 0.5962], ["Ga", 0.3333, 0.1629, 0.59], ["Ga", 0.5044, 0.501, 0.5973], ["Ga", 0.6685, 0.8314, 0.597], ["Ga", 0.502, 0.9955, 0.5976], ["Ga", 0.6678, 0.3253, 0.5976], ["Ga", 0.8345, 0.6667, 0.5971], ["Ga", 0.8343, 0.1637, 0.5975], ["N", 0.1664, 0.6625, 0.5837], ["N", 0.3331, 0.995, 0.5835], ["N", 0.1668, 0.1628, 0.5823], ["N", 0.3371, 0.4979, 0.5832], ["N", 0.5018, 0.8315, 0.5822], ["N", 0.5023, 0.3314, 0.5838], ["N", 0.6691, 0.6646, 0.5825], ["N", 0.8328, 0.9985, 0.5822], ["N", 0.6669, 0.1622, 0.5825], ["N", 0.8355, 0.4969, 0.585], ["N", 1.0, 0.8297, 0.5822], ["N", 0.0017, 0.3287, 0.5823], ["Ga", 0.1663, 0.6657, 0.542], ["Ga", 0.3336, 0.9973, 0.5411], ["Ga", 0.1648, 0.1659, 0.5406], ["Ga", 0.3344, 0.5004, 0.5416], ["Ga", 0.501, 0.8335, 0.5415], ["Ga", 0.5024, 0.3353, 0.5412], ["Ga", 0.6677, 0.6675, 0.5415], ["Ga", 0.8325, 0.9999, 0.5415], ["Ga", 0.667, 0.1657, 0.5417], ["Ga", 0.8342, 0.5002, 0.5425], ["Ga", 0.9995, 0.8326, 0.5414], ["Ga", 0.9992, 0.3325, 0.5414], ["N", 0.0, 0.5, 0.5277], ["N", 0.1667, 0.8333, 0.5277], ["N", 0.0, 0.0, 0.5277], ["N", 0.1667, 0.3333, 0.5277], ["N", 0.3333, 0.6667, 0.5277], ["N", 0.3333, 0.1667, 0.5277], ["N", 0.5, 0.5, 0.5277], ["N", 0.6667, 0.8333, 0.5277], ["N", 0.5, 0.0, 0.5277], ["N", 0.6667, 0.3333, 0.5277], ["N", 0.8333, 0.6667, 0.5277], ["N", 0.8333, 0.1667, 0.5277], ["Ga", 0.0, 0.5, 0.4861], ["Ga", 0.1667, 0.8333, 0.4861], ["Ga", 0.0, 0.0, 0.4861], ["Ga", 0.1667, 0.3333, 0.4861], ["Ga", 0.3333, 0.6667, 0.4861], ["Ga", 0.3333, 0.1667, 0.4861], ["Ga", 0.5, 0.5, 0.4861], ["Ga", 0.6667, 0.8333, 0.4861], ["Ga", 0.5, 0.0, 0.4861], ["Ga", 0.6667, 0.3333, 0.4861], ["Ga", 0.8333, 0.6667, 0.4861], ["Ga", 0.8333, 0.1667, 0.4861], ["N", 0.1667, 0.6667, 0.4725], ["N", 0.3333, 1.0, 0.4725], ["N", 0.1667, 0.1667, 0.4725], ["N", 0.3333, 0.5, 0.4725], ["N", 0.5, 0.8333, 0.4725], ["N", 0.5, 0.3333, 0.4725], ["N", 0.6667, 0.6667, 0.4725], ["N", 0.8333, 1.0, 0.4725], ["N", 0.6667, 0.1667, 0.4725], ["N", 0.8333, 0.5, 0.4725], ["N", 0.0, 0.8333, 0.4725], ["N", 1.0, 0.3333, 0.4725], ["Ga", 0.1667, 0.6667, 0.4309], ["Ga", 0.3333, 1.0, 0.4309], ["Ga", 0.1667, 0.1667, 0.4309], ["Ga", 0.3333, 0.5, 0.4309], ["Ga", 0.5, 0.8333, 0.4309], ["Ga", 0.5, 0.3333, 0.4309], ["Ga", 0.6667, 0.6667, 0.4309], ["Ga", 0.8333, 1.0, 0.4309], ["Ga", 0.6667, 0.1667, 0.4309], ["Ga", 0.8333, 0.5, 0.4309], ["Ga", 0.0, 0.8333, 0.4309], ["Ga", 1.0, 0.3333, 0.4309], ["N", 0.0, 0.5, 0.4173], ["N", 0.1667, 0.8333, 0.4173], ["N", 0.0, 0.0, 0.4173], ["N", 0.1667, 0.3333, 0.4173], ["N", 0.3333, 0.6667, 0.4173], ["N", 0.3333, 0.1667, 0.4173], ["N", 0.5, 0.5, 0.4173], ["N", 0.6667, 0.8333, 0.4173], ["N", 0.5, 0.0, 0.4173], ["N", 0.6667, 0.3333, 0.4173], ["N", 0.8333, 0.6667, 0.4173], ["N", 0.8333, 0.1667, 0.4173], ["Ga", 0.0, 0.5, 0.3757], ["Ga", 0.1667, 0.8333, 0.3757], ["Ga", 0.0, 0.0, 0.3757], ["Ga", 0.1667, 0.3333, 0.3757], ["Ga", 0.3333, 0.6667, 0.3757], ["Ga", 0.3333, 0.1667, 0.3757], ["Ga", 0.5, 0.5, 0.3757], ["Ga", 0.6667, 0.8333, 0.3757], ["Ga", 0.5, 0.0, 0.3757], ["Ga", 0.6667, 0.3333, 0.3757], ["Ga", 0.8333, 0.6667, 0.3757], ["Ga", 0.8333, 0.1667, 0.3757], ["N", 0.1667, 0.6667, 0.3621], ["N", 0.3333, 1.0, 0.3621], ["N", 0.1667, 0.1667, 0.3621], ["N", 0.3333, 0.5, 0.3621], ["N", 0.5, 0.8333, 0.3621], ["N", 0.5, 0.3333, 0.3621], ["N", 0.6667, 0.6667, 0.3621], ["N", 0.8333, 1.0, 0.3621], ["N", 0.6667, 0.1667, 0.3621], ["N", 0.8333, 0.5, 0.3621], ["N", 0.0, 0.8333, 0.3621], ["N", 1.0, 0.3333, 0.3621], ["H", 0.3333, 1.0, 0.3404], ["H", 0.1667, 0.1667, 0.3404], ["H", 0.3333, 0.5, 0.3404], ["H", 0.5, 0.8333, 0.3404], ["H", 0.6667, 0.6667, 0.3404], ["H", 0.6667, 0.1667, 0.3404], ["H", 0.8333, 0.5, 0.3404], ["H", 0.0, 0.8333, 0.3404], ["H", 1.0, 0.3333, 0.3404], ["Ga", 0.9999, 0.5019, 0.9989], ["Ga", 0.1584, 0.8307, 0.9998], ["Ga", 0.9985, 1.0, 0.9994], ["Ga", 0.17, 0.3394, 0.003], ["Ga", 0.3369, 0.6718, 0.0005], ["Ga", 0.3263, 0.166, 0.0007], ["Ga", 0.4974, 0.502, 0.0014], ["Ga", 0.6669, 0.8422, 0.9986], ["Ga", 0.4993, 0.0074, 0.0004], ["Ga", 0.6663, 0.3398, 0.9991], ["Ga", 0.8301, 0.6715, 0.9988], ["Ga", 0.837, 0.1704, 0.0014], ["N", 0.1675, 0.6672, 0.013], ["N", 0.327, 0.9986, 0.0133], ["N", 0.164, 0.1692, 0.014], ["N", 0.3352, 0.5063, 0.0151], ["N", 0.5005, 0.8411, 0.0133], ["N", 0.4972, 0.3334, 0.0136], ["N", 0.6636, 0.6727, 0.013], ["N", 0.8326, 0.0033, 0.0144], ["N", 0.6698, 0.174, 0.0128], ["N", 0.8333, 0.5031, 0.013], ["N", 0.9959, 0.8337, 0.0143], ["N", 0.0013, 0.3383, 0.0144], ["Ga", 0.1667, 0.6665, 0.0548], ["Ga", 0.3319, 0.9991, 0.055], ["Ga", 0.1658, 0.1662, 0.0554], ["Ga", 0.3341, 0.5013, 0.056], ["Ga", 0.5008, 0.8345, 0.0549], ["Ga", 0.4998, 0.3332, 0.0551], ["Ga", 0.6671, 0.6684, 0.0547], ["Ga", 0.8332, 0.9999, 0.0552], ["Ga", 0.6674, 0.1681, 0.0549], ["Ga", 0.8334, 0.5005, 0.0546], ["Ga", 0.9991, 0.8332, 0.0551], ["Ga", 0.9998, 0.3344, 0.0556], ["N", 0.0, 0.5, 0.0688], ["N", 0.1667, 0.8333, 0.0688], ["N", 0.0, 0.0, 0.0688], ["N", 0.1667, 0.3333, 0.0688], ["N", 0.3333, 0.6667, 0.0688], ["N", 0.3333, 0.1667, 0.0688], ["N", 0.5, 0.5, 0.0688], ["N", 0.6667, 0.8333, 0.0688], ["N", 0.5, 0.0, 0.0688], ["N", 0.6667, 0.3333, 0.0688], ["N", 0.8333, 0.6667, 0.0688], ["N", 0.8333, 0.1667, 0.0688], ["Ga", 0.0, 0.5, 0.1104], ["Ga", 0.1667, 0.8333, 0.1104], ["Ga", 0.0, 0.0, 0.1104], ["Ga", 0.1667, 0.3333, 0.1104], ["Ga", 0.3333, 0.6667, 0.1104], ["Ga", 0.3333, 0.1667, 0.1104], ["Ga", 0.5, 0.5, 0.1104], ["Ga", 0.6667, 0.8333, 0.1104], ["Ga", 0.5, 0.0, 0.1104], ["Ga", 0.6667, 0.3333, 0.1104], ["Ga", 0.8333, 0.6667, 0.1104], ["Ga", 0.8333, 0.1667, 0.1104], ["N", 0.1667, 0.6667, 0.1241], ["N", 0.3333, 1.0, 0.1241], ["N", 0.1667, 0.1667, 0.1241], ["N", 0.3333, 0.5, 0.1241], ["N", 0.5, 0.8333, 0.1241], ["N", 0.5, 0.3333, 0.1241], ["N", 0.6667, 0.6667, 0.1241], ["N", 0.8333, 1.0, 0.1241], ["N", 0.6667, 0.1667, 0.1241], ["N", 0.8333, 0.5, 0.1241], ["N", 0.0, 0.8333, 0.1241], ["N", 1.0, 0.3333, 0.1241], ["Ga", 0.1667, 0.6667, 0.1657], ["Ga", 0.3333, 1.0, 0.1657], ["Ga", 0.1667, 0.1667, 0.1657], ["Ga", 0.3333, 0.5, 0.1657], ["Ga", 0.5, 0.8333, 0.1657], ["Ga", 0.5, 0.3333, 0.1657], ["Ga", 0.6667, 0.6667, 0.1657], ["Ga", 0.8333, 1.0, 0.1657], ["Ga", 0.6667, 0.1667, 0.1657], ["Ga", 0.8333, 0.5, 0.1657], ["Ga", 0.0, 0.8333, 0.1657], ["Ga", 1.0, 0.3333, 0.1657], ["N", 0.0, 0.5, 0.1793], ["N", 0.1667, 0.8333, 0.1793], ["N", 0.0, 0.0, 0.1793], ["N", 0.1667, 0.3333, 0.1793], ["N", 0.3333, 0.6667, 0.1793], ["N", 0.3333, 0.1667, 0.1793], ["N", 0.5, 0.5, 0.1793], ["N", 0.6667, 0.8333, 0.1793], ["N", 0.5, 0.0, 0.1793], ["N", 0.6667, 0.3333, 0.1793], ["N", 0.8333, 0.6667, 0.1793], ["N", 0.8333, 0.1667, 0.1793], ["Ga", 0.0, 0.5, 0.2209], ["Ga", 0.1667, 0.8333, 0.2209], ["Ga", 0.0, 0.0, 0.2209], ["Ga", 0.1667, 0.3333, 0.2209], ["Ga", 0.3333, 0.6667, 0.2209], ["Ga", 0.3333, 0.1667, 0.2209], ["Ga", 0.5, 0.5, 0.2209], ["Ga", 0.6667, 0.8333, 0.2209], ["Ga", 0.5, 0.0, 0.2209], ["Ga", 0.6667, 0.3333, 0.2209], ["Ga", 0.8333, 0.6667, 0.2209], ["Ga", 0.8333, 0.1667, 0.2209], ["N", 0.1667, 0.6667, 0.2345], ["N", 0.3333, 1.0, 0.2345], ["N", 0.1667, 0.1667, 0.2345], ["N", 0.3333, 0.5, 0.2345], ["N", 0.5, 0.8333, 0.2345], ["N", 0.5, 0.3333, 0.2345], ["N", 0.6667, 0.6667, 0.2345], ["N", 0.8333, 1.0, 0.2345], ["N", 0.6667, 0.1667, 0.2345], ["N", 0.8333, 0.5, 0.2345], ["N", 0.0, 0.8333, 0.2345], ["N", 1.0, 0.3333, 0.2345], ["H", 0.3333, 1.0, 0.2562], ["H", 0.1667, 0.1667, 0.2562], ["H", 0.3333, 0.5, 0.2562], ["H", 0.5, 0.8333, 0.2562], ["H", 0.6667, 0.6667, 0.2562], ["H", 0.6667, 0.1667, 0.2562], ["H", 0.8333, 0.5, 0.2562], ["H", 0.0, 0.8333, 0.2562], ["H", 1.0, 0.3333, 0.2562], ["O", 0.9834, 0.1781, 0.9149], ["Ta", 0.4645, 0.1791, 0.9409], ["O", 0.189, 0.3786, 0.9638], ["O", 0.671, 0.2992, 0.6362], ["Ta", 0.6538, 0.5178, 0.9341], ["O", 0.3097, 0.1527, 0.961], ["O", 0.4781, 0.4945, 0.9621], ["Ta", 0.848, 0.6217, 0.7177], ["O", 0.985, 0.6835, 0.6898], ["O", 0.322, 0.3645, 0.7317], ["O", 0.6231, 0.2598, 0.7969], ["O", 0.9904, 0.1621, 0.6823], ["Ca", 0.5771, 0.8404, 0.7226], ["O", 0.9838, 0.3973, 0.902], ["Ta", 0.7068, 0.7819, 0.8031], ["N", 0.5306, 0.6638, 0.8213], ["O", 0.7313, 0.2738, 0.8692], ["Ta", 0.6681, 0.4494, 0.8015], ["O", 0.6749, 0.8874, 0.96], ["O", 0.6454, 0.0385, 0.8059], ["O", 0.2177, 0.4308, 0.9135], ["O", 0.8825, 0.1884, 0.9618], ["Ta", 0.4119, 0.4621, 0.825], ["Ta", 0.8469, 0.9979, 0.9392], ["O", 0.2548, 0.4464, 0.81], ["N", 0.4646, 0.3891, 0.7904], ["Ta", 0.0337, 0.3432, 0.9413], ["Ca", 0.0258, 0.9983, 0.7258], ["O", 0.7006, 0.553, 0.691], ["O", 0.5373, 0.6882, 0.6842], ["O", 0.8473, 0.0269, 0.7385], ["Ta", 0.9732, 0.6378, 0.9394], ["O", 0.1413, 0.8304, 0.6356], ["O", 0.5612, 0.6165, 0.9167], ["O", 0.6291, 0.456, 0.8381], ["N", 0.0974, 0.6477, 0.7772], ["Ta", 0.9558, 0.4574, 0.7681], ["O", 0.373, 0.6825, 0.961], ["O", 0.1669, 0.148, 0.7646], ["O", 0.0053, 0.4578, 0.6368], ["O", 0.3683, 0.6498, 0.7392], ["Ca", 0.2097, 0.2305, 0.8932], ["O", 0.4293, 0.0744, 0.9084], ["O", 0.815, 0.817, 0.8406], ["O", 0.6295, 0.8355, 0.772], ["N", 0.1761, 0.465, 0.6863], ["O", 0.1723, 0.323, 0.6341], ["Ta", 0.2438, 0.4788, 0.7235], ["Ca", 0.3617, 0.6673, 0.7872], ["O", 0.8366, 0.6738, 0.6375], ["Ta", 0.6578, 0.2436, 0.7223], ["N", 0.0894, 0.6918, 0.9057], ["Ca", 0.518, 0.2579, 0.8702], ["Ta", 0.3876, 0.5629, 0.9347], ["O", 0.1804, 0.902, 0.7382], ["O", 0.1421, 0.6008, 0.8531], ["O", 0.1331, 0.9842, 0.685], ["Ta", 0.6569, 0.1407, 0.6599], ["Ta", 0.7732, 0.0626, 0.7692], ["O", 0.7959, 0.5314, 0.9114], ["Ta", 0.0158, 0.8598, 0.658], ["Ca", 0.8439, 0.4886, 0.6592], ["N", 0.6435, 0.0999, 0.7455], ["Ta", 0.1912, 0.8501, 0.7746], ["N", 0.9934, 0.4856, 0.9571], ["Ca", 0.3087, 0.9555, 0.6975], ["Ca", 0.8029, 0.2474, 0.8248], ["O", 0.0847, 0.4265, 0.7458], ["Ta", 0.8266, 0.2055, 0.8894], ["Ta", 0.4871, 0.8187, 0.6587], ["O", 0.8587, 0.9859, 0.7985], ["O", 0.4993, 0.0474, 0.9622], ["O", 0.3545, 0.3431, 0.8576], ["N", 0.8367, 0.161, 0.6379], ["N", 0.9828, 0.9835, 0.6353], ["O", 0.438, 0.0771, 0.8386], ["O", 0.1057, 0.7798, 0.9625], ["N", 0.8046, 0.6411, 0.9595], ["N", 0.8602, 0.1154, 0.8587], ["Ta", 0.4872, 0.0626, 0.8031], ["O", 0.356, 0.6848, 0.9053], ["O", 0.6335, 0.3441, 0.9591], ["Ta", 0.16, 0.5853, 0.8911], ["O", 0.0924, 0.8772, 0.8038], ["O", 0.8693, 0.7675, 0.7378], ["N", 0.6688, 0.8228, 0.6371], ["O", 0.3549, 0.0888, 0.7789], ["Ta", 0.6588, 0.6652, 0.6599], ["Ta", 0.0542, 0.3363, 0.6595], ["N", 0.8192, 0.4535, 0.7418], ["N", 0.9756, 0.9895, 0.9607], ["O", 0.5423, 0.5188, 0.6357], ["O", 0.8401, 0.8382, 0.6799], ["O", 0.8408, 0.8959, 0.9043], ["N", 0.507, 0.9897, 0.6376], ["O", 0.4902, 0.3367, 0.9158], ["O", 0.8622, 0.4704, 0.8057], ["O", 0.7536, 0.6478, 0.7905], ["O", 0.3945, 0.8191, 0.6913], ["Ca", 0.4821, 0.9031, 0.926], ["O", 0.8946, 0.2597, 0.7815], ["Ta", 0.8905, 0.9621, 0.867], ["Ta", 0.361, 0.2576, 0.7599], ["Ta", 0.842, 0.0112, 0.6614], ["O", 0.7916, 0.3025, 0.6898], ["O", 0.3545, 0.6828, 0.6345], ["O", 0.5312, 0.1404, 0.6913], ["O", 0.3629, 0.868, 0.79], ["Ca", 0.088, 0.0764, 0.8087], ["N", 0.6745, 0.9907, 0.6802], ["Ca", 0.01, 0.6734, 0.8286], ["O", 0.7036, 0.0676, 0.9136], ["O", 0.5085, 0.2702, 0.7365], ["O", 0.0805, 0.0499, 0.8621]]}, "definitions": "The barrier for holes is the channel's valence edge less the insulator's, and that for electrons is the insulator's conduction edge less the channel's. By our own rule, the glass's valence edge passes over one filled level for every 20 anions, which in oxides usually puts it 0.2 to 0.7 eV under the highest, and with nitrogen can put it further. Its conduction edge passes over up to as many empty levels that are spread over fewer than ten atoms.", "run_times": ["r²SCAN and HSE06 on the channel's crystal (4 atoms): 11 s on 16 vCPUs (Intel Xeon).", "melt, quench and vibrations of the glass with PET-MAD, 6 runs (103 atoms): 727 to 2,045 s each on 4 vCPUs (AMD EPYC, Intel Xeon).", "r²SCAN relaxation of the glass in the DFT code, 6 runs (103 atoms): 327 to 917 s each on 16 vCPUs (Intel Xeon).", "levels of the glass in the DFT code, once with HSE06 and twice with dielectric-dependent PBE0, 6 runs (103 atoms): 311 to 1,018 s each on 16 vCPUs (Intel Xeon).", "melt and quench of the insulator on the channel with PET-MAD, 10 runs (282 atoms): 662 to 3,129 s each on 16 vCPUs (AMD EPYC, Intel Xeon).", "r²SCAN relaxation of the stack in the DFT code, 10 runs (372 atoms): 605 to 873 s each on 16 vCPUs (Intel Xeon)."]}